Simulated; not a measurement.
{"formula": "Ra2AcIrO6", "space_group": "C2/m", "property": "magnetic ordering temperature, exchange couplings and magnons", "method": {"name": "r²SCAN linear response, with a classical Monte Carlo", "program": "The DFT code and UppASD 6.0.2"}, "notes": ["These values belong to the calculated collinear order, which may well not be the real one, and another order would have others.", "The spins are turned slightly, with all the electrons free to relax, and the energy is mapped on E = −Σ J e·e over pairs of unit vectors, so a positive J favours parallel spins.", "The Curie–Weiss temperature is much rougher than an ordering temperature, and can have the wrong sign where couplings compete.", "A coupling's neighbours are the number of such pairs that an atom of its first site has, on average.", "An element's sites are numbered as they come in the structure.", "The values leave out spin–orbit coupling.", "The remaining notes are on the crystal's structure and ground state.", "Nearly all the compounds of Ra from which the hull is built are copies of like elements' compounds, so a missing competing phase is likelier than usual.", "Without a U, r²SCAN can turn an insulating oxide or halide with moments into a metal.", "The magnetic orders were compared without spin–orbit coupling, which is strong on Ir, and can change which is lowest.", "r²SCAN can give a metal moments that are too large, or that the real one lacks, and can choose the wrong order."], "caution": "Some of these results are doubtful; see the notes after them.", "structure": {"cell": {"a": 10.75, "b": 6.191, "c": 6.217, "beta": 125.32}, "sites": [["Ra", "4i", 0.2492, 0, 0.7493], ["Ac", "2a", 0, 0, 0], ["Ir", "2d", 0, 0.5, 0.5], ["O", "4i", 0.2757, 0, 0.2581], ["O", "8j", 0.0087, 0.2756, 0.2847]], "relaxed_in": "r²SCAN", "starting_structure": "a guess, made by putting other elements into another crystal's structure, with its cell estimated from like compounds, by learned potentials and a fit to DFT's volumes"}, "values": {"curie_temperature_K": 248, "mean_field_temperature_K": 314, "curie_weiss_temperature_K": 314, "model_keeps_the_order": true, "magnon_bandwidth_meV": 111, "spin_wave_stiffness_meV_Å2": 484, "exchange_stiffness_pJ_per_m": 2.3, "mean_spins_with_what_they_induce_μB": {"Ir": 2.0}, "chief_couplings": [{"pair": "Ir–Ir", "distance_Å": 6.2, "neighbours": 12, "J_meV": 7.02}, {"pair": "Ir–Ir", "distance_Å": 8.77, "neighbours": 4, "J_meV": -0.12}, {"pair": "Ir–Ir", "distance_Å": 8.77, "neighbours": 2, "J_meV": -0.09}, {"pair": "Ir–Ir", "distance_Å": 10.74, "neighbours": 24, "J_meV": -0.09}]}, "ground_state": {"method": "r²SCAN", "program": "dft", "energy_above_hull_meV_per_atom": 0, "magnetic_order": "ferromagnetic"}, "notes_on_the_results": {"notes": ["An oxide or a halide without a gap is often a false metal, whose couplings can be far from the real crystal's.", "In this calculation it is a metal. The moments on O1 (0.13 μB) and O2 (0.13 μB) count as induced, and not as spins. Induced moments are by Hirshfeld's partitioning.", "All of one atom's couplings add up to: Ir +81.3 meV. The model fades them out between 12 and 24 Å, and each sum is of the faded ones, though the chief couplings are given whole.", "In the model this order is stable against every small turn, so no spiral, canting or other order lies lower.", "The magnons are from linear spin-wave theory without anisotropy. The higher magnons would be broadened by the electrons' spin flips.", "The response is on a k-mesh of 512 points, with a smearing of 0.1 eV.", "A metal's distant couplings converge slowly. In our test on 142 metals of up to 16 atoms, by the force theorem, a k-mesh 1.5 times as fine, with the couplings faded out by 36 Å, changed the mean-field temperature by a median 1%. It changed those stiffnesses and magnon speeds that we would give as values by a median 3%, and one in ten by over 14%, and it reversed the order's stability against small turns in 9 of the metals.", "The remaining notes are on the crystal's structure and ground state.", "Spin–orbit coupling takes the ground state's density of states at the Fermi level from 0.36 to 0.13 per eV per atom.", "By the formula's charges, its Ir has four 5d electrons, and in an octahedron spin–orbit coupling usually leaves such an ion with no moment (J = 0). So the real crystal may well have no moments on Ir, and no order of them. In our tests K₂OsBr₆ and Ba₂YIrO₆ kept their moments even with the coupling, though both are really non-magnetic (Warzanowski et al., doi:10.1103/PhysRevB.108.125120, 2023; and Hammerath et al., arXiv:1707.06027, 2017)."]}, "run_times": {"this_property": ["r²SCAN single point (10 atoms, 108 k-points, spin-polarised, light settings): 62 s on 4 vCPUs (Intel Xeon).", "r²SCAN single point with exchange couplings (10 atoms, 8×8×8 k-mesh, spin-polarised): 14 min on 4 vCPUs (Intel Xeon).", "UppASD, classical Heisenberg Monte Carlo temperature scan with the model's ground state and spin waves (1 spin and 164 couplings per cell, supercells of some thousands of spins): 2.1 min on 2 vCPUs (AMD EPYC).", "Together these used 66 vCPU-minutes."]}}